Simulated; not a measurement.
{"material": "amorphous Y₀.₆Hf₀.₄O₁.₄₆N₀.₁₆ on monolayer WS₂", "family": "amorphous insulators on monolayer channels", "design": {"channel": "WS2", "host": "Y", "guest": "Hf", "share": 0.4, "nitrogen": 0.1}, "what": "one periodic stack of partly crystallised Y₀.₆Hf₀.₄O₁.₄₆N₀.₁₆ and monolayer WS₂, with two interfaces", "formula": "Hf17W12Y25H8N7O65S24", "method": "A stack is periodic, with one perfect trigonal prismatic sheet of 12 formula units between the two faces of a film of the insulator. The film was melted and quenched alone by the learned potential PET-MAD, with every mass set to 25 u, and four hydrogens on each face, which extra anions balance (two H₂O in an oxide). Restraints kept it within 21 Å, the anions apart, and each hydrogen on an anion near its face. That potential, with D3's dispersion, laid the sheet on the film and set the stack's height. Then r²SCAN+rVV10 relaxed its atoms for up to about eight steps at Γ, and r²SCAN at one other k-point lined up the sheet and the film's middle by the potentials at their atoms. The insulator's edges are medians over 6 cells of the glass alone, which PET-MAD quenched and r²SCAN relaxed. They are from PBE0 with 1/ε∞ of exact exchange, in one snapshot of PET-MAD's zero-point and 300 K vibrations. The sheet is cut from the 2H crystal, as r²SCAN+rVV10 relaxes that. Its edges are the free sheet's in HSE06, each moved as spin–orbit coupling moves r²SCAN's. The code is our DFT code, but for the crystal, the spin–orbit shifts and the glass's ε∞, which are VASP's.", "check_against_measurements": {"summary": "This method failed its check, against 20 barriers for holes by photoemission on MoS₂ and WS₂ of one or more layers. A change of insulator was 1.31 eV off (root mean square), where 0.5 was allowed and predicting no change gives 1.28. The values were 1.0 eV off, and the worst, one each of TiO₂ and ZnO, 2.5 eV. Three changes of channel on silica were 0.95 eV off, against 0.57. Six conduction edges by internal photoemission were from 0.4 eV too low to 1.4 eV too high. These figures are from before hydrogen was tethered to the anions in the melt. The channel's gap, which the barrier for electrons subtracts, is unchecked, as are the density, the permittivity and the bonds.", "properties": {}}, "caveats": ["The barriers rest on the dipoles of the film's faces, which the potential and the assumed amount of hydrogen set, and the standard errors leave that out. The potential feels no long-range field, and nothing keeps a film unpolarised. So a stack's barriers are for the film's middle, between faces whose own can differ by 2 eV. An insulator that is grown on a sheet may meet it quite differently, and its screening of the sheet's gap isn't included.", "A stack has a gap if r²SCAN gives it over 0.3 eV at its one k-point. The others are averaged in, and the mean is unsound if they are the majority.", "By our own rule, a cell is partly crystallised if its cations' strongest Bragg peak is over half a perfect crystal's. Glassy ones have 0.15 to 0.4 of it, and some lie between.", "The hybrid's gaps of these glasses can miss those of real films by about 2 eV either way. Silica's is 9.9 eV against a measured 8.9 (Afanas'ev and Stesmans, 2000).", "The quick quench leaves defects in some films, such as molecules of water, or silicon with under four anions."], "against_photoemission": "This very pair wasn't compared. In the check's Y₂O₃ on monolayer WS₂, the barrier for holes is 1.40 eV below one group's measured value. Nitrogen moves the valence edge, and this design may miss by another amount.", "this_stack": {"electron_barrier_ev": 2.493, "hole_barrier_ev": 0.573, "r2scan_gap_at_one_k_point_ev": 1.548}, "mean_of_all_stacks": {"electron_barrier_ev": 2.778, "hole_barrier_ev": 0.283, "percent_with_a_gap": 100.0}, "partly_crystallised": true, "strongest_bragg_peak_of_the_cations": 0.561, "closest_pair_across_without_hydrogen": {"atoms": "S–O", "angstrom": 2.82}, "hydrogens_on_no_anion": 0, "oxygens_with_two_or_more_hydrogens": 0, "quench_ps": 14.7, "structure_from_learned_potential": {"lattice_angstrom": [[10.97, 0.0, 0.0], [-5.485, 9.5, 0.0], [0.0, 0.0, 22.612]], "sites_fractional": [["W", 0.1585, 0.6328, 0.0658], ["S", 0.8247, 0.3, 0.999], ["S", 0.8263, 0.3005, 0.1357], ["W", 0.3251, 0.9657, 0.0669], ["S", 0.9911, 0.6311, 0.9963], ["S", 0.9932, 0.6345, 0.1358], ["W", 0.1597, 0.1331, 0.0649], ["S", 0.827, 0.7991, 0.9951], ["S", 0.8261, 0.8007, 0.1338], ["W", 0.3252, 0.4669, 0.0647], ["S", 0.994, 0.1352, 0.9957], ["S", 0.9931, 0.1316, 0.1333], ["W", 0.4928, 0.8021, 0.0642], ["S", 0.1579, 0.4657, 0.9962], ["S", 0.16, 0.4665, 0.1348], ["W", 0.491, 0.2985, 0.067], ["S", 0.1604, 0.9663, 0.996], ["S", 0.1579, 0.967, 0.1351], ["W", 0.66, 0.6355, 0.0648], ["S", 0.3274, 0.3, 0.9962], ["S", 0.3249, 0.3015, 0.1345], ["W", 0.8266, 0.9663, 0.064], ["S", 0.4922, 0.6339, 0.9954], ["S", 0.4916, 0.636, 0.1323], ["W", 0.6582, 0.1325, 0.0673], ["S", 0.3234, 0.7996, 0.996], ["S", 0.3267, 0.7995, 0.1349], ["W", 0.8268, 0.468, 0.0671], ["S", 0.492, 0.1317, 0.9994], ["S", 0.4918, 0.1334, 0.1369], ["W", 0.9926, 0.7992, 0.0653], ["S", 0.6574, 0.4644, 0.9992], ["S", 0.6592, 0.4691, 0.1346], ["W", 0.9934, 0.2999, 0.0662], ["S", 0.6601, 0.9698, 0.9956], ["S", 0.6607, 0.9652, 0.1338], ["O", 0.6666, 0.7474, 0.8608], ["N", 0.2092, 0.5986, 0.8202], ["O", 0.9725, 0.862, 0.5074], ["Y", 0.4588, 0.3113, 0.287], ["Y", 0.7731, 0.987, 0.5845], ["N", 0.5651, 0.4847, 0.3601], ["O", 0.5195, 0.225, 0.884], ["Hf", 0.9875, 0.0232, 0.4376], ["O", 0.0002, 0.7225, 0.8263], ["O", 0.1508, 0.029, 0.6859], ["O", 0.2972, 0.7319, 0.6353], ["Y", 0.4937, 0.6683, 0.3193], ["O", 0.0044, 0.3273, 0.7735], ["O", 0.0417, 0.7494, 0.2955], ["O", 0.8587, 0.8222, 0.3995], ["O", 0.7117, 0.0558, 0.7817], ["Hf", 0.3483, 0.4069, 0.4034], ["Hf", 0.9666, 0.7283, 0.4419], ["Y", 0.667, 0.7716, 0.4541], ["Y", 0.9733, 0.5045, 0.8098], ["O", 0.0656, 0.7909, 0.6114], ["O", 0.1974, 0.1569, 0.2589], ["Y", 0.159, 0.3701, 0.5347], ["O", 0.7808, 0.354, 0.6678], ["Hf", 0.2176, 0.4071, 0.7989], ["O", 0.8028, 0.2935, 0.8639], ["O", 0.1296, 0.6898, 0.4137], ["O", 0.692, 0.3896, 0.27], ["O", 0.8109, 0.6616, 0.6597], ["O", 0.4517, 0.6231, 0.4177], ["Y", 0.0177, 0.8031, 0.709], ["O", 0.8903, 0.2835, 0.4829], ["Hf", 0.8431, 0.7119, 0.571], ["Hf", 0.6635, 0.443, 0.4266], ["O", 0.3101, 0.2108, 0.3712], ["Y", 0.1821, 0.9912, 0.3134], ["O", 0.5869, 0.8792, 0.3836], ["O", 0.8142, 0.0014, 0.4795], ["O", 0.5452, 0.5369, 0.2496], ["O", 0.1095, 0.1957, 0.8281], ["Y", 0.4395, 0.9685, 0.5838], ["O", 0.8666, 0.1354, 0.673], ["O", 0.6898, 0.4748, 0.5827], ["Hf", 0.4919, 0.3385, 0.5556], ["O", 0.8519, 0.5524, 0.3842], ["O", 0.1457, 0.2677, 0.6255], ["O", 0.6767, 0.7441, 0.5529], ["Hf", 0.1257, 0.646, 0.3308], ["O", 0.4588, 0.9281, 0.8626], ["Hf", 0.1112, 0.2611, 0.2917], ["N", 0.1793, 0.4136, 0.4372], ["O", 0.3369, 0.7574, 0.3226], ["Y", 0.6513, 0.7582, 0.7141], ["Y", 0.8116, 0.3659, 0.5571], ["Y", 0.5169, 0.391, 0.8267], ["N", 0.6797, 0.5471, 0.7628], ["Y", 0.6672, 0.0926, 0.4647], ["O", 0.1368, 0.1464, 0.4986], ["O", 0.7388, 0.6112, 0.4757], ["O", 0.4717, 0.3085, 0.6515], ["O", 0.5324, 0.8689, 0.5144], ["Hf", 0.2706, 0.6953, 0.7296], ["O", 0.4397, 0.9996, 0.4237], ["Y", 0.9228, 0.0846, 0.7641], ["Y", 0.661, 0.1199, 0.6943], ["O", 0.0083, 0.4336, 0.3286], ["O", 0.2402, 0.4842, 0.7102], ["Hf", 0.6758, 0.4626, 0.6808], ["N", 0.7282, 0.8007, 0.2833], ["O", 0.4477, 0.0354, 0.6698], ["O", 0.9513, 0.6094, 0.5208], ["Y", 0.2275, 0.8644, 0.849], ["Hf", 0.6121, 0.1219, 0.8369], ["O", 0.2432, 0.8588, 0.7523], ["Y", 0.3413, 0.0995, 0.7337], ["O", 0.4023, 0.0704, 0.2993], ["O", 0.5116, 0.574, 0.6632], ["Hf", 0.5183, 0.9972, 0.3402], ["Y", 0.797, 0.2689, 0.2779], ["O", 0.0335, 0.4523, 0.5865], ["O", 0.6008, 0.8782, 0.6445], ["O", 0.2815, 0.0719, 0.8306], ["Y", 0.1231, 0.0268, 0.5909], ["O", 0.9049, 0.9088, 0.613], ["O", 0.6307, 0.2878, 0.4879], ["Y", 0.4597, 0.7174, 0.8547], ["Hf", 0.14, 0.6746, 0.5706], ["O", 0.3859, 0.482, 0.8528], ["O", 0.0459, 0.5849, 0.7177], ["Hf", 0.3339, 0.3831, 0.6677], ["O", 0.1241, 0.9416, 0.4095], ["O", 0.3661, 0.1268, 0.554], ["O", 0.2951, 0.4387, 0.3155], ["O", 0.7423, 0.5119, 0.872], ["O", 0.3799, 0.4356, 0.5704], ["O", 0.6381, 0.0339, 0.2636], ["O", 0.9658, 0.2476, 0.2409], ["O", 0.2565, 0.8447, 0.5193], ["O", 0.6963, 0.182, 0.3683], ["O", 0.5719, 0.2079, 0.7679], ["O", 0.3393, 0.3225, 0.7526], ["Hf", 0.9908, 0.3247, 0.4061], ["N", 0.001, 0.1587, 0.368], ["Y", 0.3504, 0.7567, 0.451], ["O", 0.6745, 0.1303, 0.5715], ["Y", 0.4644, 0.6795, 0.5873], ["O", 0.2741, 0.6093, 0.5293], ["Y", 0.0092, 0.3691, 0.6768], ["Hf", 0.8021, 0.7057, 0.8229], ["O", 0.4668, 0.7446, 0.7588], ["N", 0.8671, 0.8601, 0.7596], ["O", 0.4442, 0.3529, 0.4689], ["Y", 0.319, 0.0978, 0.4554], ["Y", 0.7718, 0.6084, 0.3008], ["H", 0.6861, 0.9809, 0.2576], ["H", 0.7457, 0.8222, 0.2392], ["H", 0.7953, 0.8898, 0.3058], ["H", 0.5489, 0.561, 0.2084], ["H", 0.4175, 0.1567, 0.8758], ["H", 0.7449, 0.5159, 0.9146], ["H", 0.7741, 0.3415, 0.8918], ["H", 0.1674, 0.1511, 0.835]]}, "structure_after_r2scan": {"lattice_angstrom": [[10.97, 0.0, 0.0], [-5.485, 9.5, 0.0], [0.0, 0.0, 22.612]], "sites_fractional": [["W", 0.0872, 0.5666, 0.0619], ["S", 0.7512, 0.232, 0.9942], ["S", 0.7547, 0.2338, 0.1328], ["W", 0.2533, 0.9001, 0.0638], ["S", 0.9197, 0.566, 0.9937], ["S", 0.9214, 0.5661, 0.1327], ["W", 0.0865, 0.0674, 0.0623], ["S", 0.7545, 0.7336, 0.9945], ["S", 0.7549, 0.7344, 0.1325], ["W", 0.2532, 0.4007, 0.0609], ["S", 0.9197, 0.0666, 0.9927], ["S", 0.9207, 0.0677, 0.1322], ["W", 0.4202, 0.7345, 0.0624], ["S", 0.0857, 0.3997, 0.9917], ["S", 0.0885, 0.4012, 0.1306], ["W", 0.4185, 0.2321, 0.0631], ["S", 0.0869, 0.8995, 0.9935], ["S", 0.0867, 0.9017, 0.1327], ["W", 0.5865, 0.5671, 0.0638], ["S", 0.2539, 0.2327, 0.9922], ["S", 0.2523, 0.2355, 0.1311], ["W", 0.7542, 0.9008, 0.0629], ["S", 0.4224, 0.569, 0.9928], ["S", 0.4167, 0.5665, 0.1313], ["W", 0.5855, 0.066, 0.0638], ["S", 0.2534, 0.7351, 0.9927], ["S", 0.253, 0.7323, 0.1323], ["W", 0.7528, 0.3998, 0.0635], ["S", 0.4183, 0.0651, 0.9945], ["S", 0.4193, 0.0665, 0.1336], ["W", 0.9209, 0.733, 0.0634], ["S", 0.5843, 0.3993, 0.9954], ["S", 0.5849, 0.3981, 0.1329], ["W", 0.9206, 0.2335, 0.0625], ["S", 0.5882, 0.9014, 0.9935], ["S", 0.5864, 0.8988, 0.1325], ["O", 0.6971, 0.7781, 0.8661], ["N", 0.2399, 0.6276, 0.8181], ["O", 0.9921, 0.8806, 0.5093], ["Y", 0.4838, 0.3311, 0.2894], ["Y", 0.794, 0.006, 0.584], ["N", 0.589, 0.5067, 0.3612], ["O", 0.5348, 0.2389, 0.8894], ["Hf", 0.0081, 0.0404, 0.4387], ["O", 0.0165, 0.7355, 0.8306], ["O", 0.17, 0.0481, 0.686], ["O", 0.3204, 0.7548, 0.6341], ["Y", 0.5171, 0.6846, 0.3208], ["O", 0.0307, 0.3492, 0.7744], ["O", 0.0648, 0.7682, 0.2981], ["O", 0.8797, 0.8389, 0.401], ["O", 0.7418, 0.0869, 0.787], ["Hf", 0.3676, 0.4232, 0.4044], ["Hf", 0.9881, 0.7467, 0.4436], ["Y", 0.6869, 0.79, 0.4551], ["Y", 0.0032, 0.5286, 0.8079], ["O", 0.0841, 0.8086, 0.6117], ["O", 0.2191, 0.1719, 0.261], ["Y", 0.1772, 0.3892, 0.535], ["O", 0.8001, 0.371, 0.6696], ["Hf", 0.2437, 0.4297, 0.7983], ["O", 0.8199, 0.3415, 0.8627], ["O", 0.1494, 0.7068, 0.4146], ["O", 0.7175, 0.4093, 0.2699], ["O", 0.8284, 0.679, 0.6611], ["O", 0.4719, 0.639, 0.4186], ["Y", 0.0381, 0.8211, 0.7087], ["O", 0.914, 0.3031, 0.4835], ["Hf", 0.8608, 0.7277, 0.5717], ["Hf", 0.6835, 0.4629, 0.4291], ["O", 0.3388, 0.2275, 0.3733], ["Y", 0.2103, 0.0111, 0.3168], ["O", 0.6084, 0.8945, 0.3834], ["O", 0.8349, 0.02, 0.4801], ["O", 0.5692, 0.5559, 0.2493], ["O", 0.1355, 0.2197, 0.8305], ["Y", 0.462, 0.9866, 0.5854], ["O", 0.8863, 0.1517, 0.6757], ["O", 0.7087, 0.4911, 0.5836], ["Hf", 0.5103, 0.3556, 0.5571], ["O", 0.8721, 0.5681, 0.3868], ["O", 0.1632, 0.2883, 0.627], ["O", 0.6966, 0.7631, 0.5544], ["Hf", 0.1461, 0.6618, 0.3322], ["O", 0.4823, 0.9517, 0.8624], ["Hf", 0.1312, 0.2763, 0.2921], ["N", 0.2006, 0.434, 0.4372], ["O", 0.3566, 0.7736, 0.3247], ["Y", 0.6852, 0.7817, 0.7073], ["Y", 0.8324, 0.3841, 0.558], ["Y", 0.533, 0.403, 0.8269], ["N", 0.7011, 0.5619, 0.7651], ["Y", 0.6884, 0.1115, 0.4654], ["O", 0.1568, 0.1658, 0.4996], ["O", 0.7598, 0.6311, 0.4777], ["O", 0.4902, 0.3249, 0.6533], ["O", 0.5531, 0.886, 0.5141], ["Hf", 0.2968, 0.7183, 0.7281], ["O", 0.4614, 0.0169, 0.423], ["Y", 0.9477, 0.1044, 0.7665], ["Y", 0.683, 0.1379, 0.6974], ["O", 0.0307, 0.4488, 0.328], ["O", 0.2645, 0.5076, 0.7095], ["Hf", 0.6943, 0.4796, 0.6824], ["N", 0.7537, 0.8215, 0.2852], ["O", 0.4707, 0.0553, 0.6713], ["O", 0.9709, 0.6266, 0.5218], ["Y", 0.2496, 0.8818, 0.847], ["Hf", 0.6372, 0.1503, 0.8398], ["O", 0.263, 0.8786, 0.7516], ["Y", 0.3608, 0.119, 0.7334], ["O", 0.4305, 0.0921, 0.2987], ["O", 0.5346, 0.5909, 0.6629], ["Hf", 0.5415, 0.0131, 0.3405], ["Y", 0.8176, 0.2835, 0.2789], ["O", 0.0536, 0.4723, 0.5876], ["O", 0.6195, 0.8998, 0.6427], ["O", 0.3021, 0.0915, 0.831], ["Y", 0.1392, 0.0429, 0.5912], ["O", 0.9208, 0.9242, 0.6161], ["O", 0.6508, 0.3048, 0.488], ["Y", 0.4918, 0.7471, 0.8491], ["Hf", 0.1607, 0.6944, 0.5706], ["O", 0.414, 0.5077, 0.8508], ["O", 0.0714, 0.607, 0.7167], ["Hf", 0.3537, 0.4024, 0.6676], ["O", 0.1457, 0.9595, 0.4119], ["O", 0.3865, 0.1449, 0.5559], ["O", 0.3184, 0.4515, 0.3154], ["O", 0.7375, 0.5343, 0.8816], ["O", 0.3977, 0.4522, 0.5715], ["O", 0.6618, 0.0474, 0.2632], ["O", 0.9866, 0.2619, 0.2396], ["O", 0.2776, 0.8651, 0.5194], ["O", 0.7201, 0.1974, 0.3684], ["O", 0.5891, 0.2275, 0.7708], ["O", 0.3576, 0.3408, 0.7527], ["Hf", 0.0126, 0.3424, 0.4063], ["N", 0.0247, 0.1763, 0.3689], ["Y", 0.3707, 0.7734, 0.4508], ["O", 0.6966, 0.1494, 0.5709], ["Y", 0.4835, 0.6977, 0.587], ["O", 0.2934, 0.6279, 0.5295], ["Y", 0.0304, 0.387, 0.6773], ["Hf", 0.8206, 0.7248, 0.8244], ["O", 0.4981, 0.7714, 0.7544], ["N", 0.8882, 0.8778, 0.7606], ["O", 0.4661, 0.3741, 0.4706], ["Y", 0.3413, 0.1137, 0.4578], ["Y", 0.7955, 0.6274, 0.3037], ["H", 0.7106, 0.9942, 0.2604], ["H", 0.7748, 0.8467, 0.2415], ["H", 0.8192, 0.9093, 0.309], ["H", 0.5832, 0.5832, 0.2084], ["H", 0.4343, 0.1707, 0.8788], ["H", 0.7243, 0.5557, 0.9214], ["H", 0.7861, 0.3996, 0.8819], ["H", 0.1923, 0.1734, 0.8364]]}, "definitions": "The barrier for holes is the channel's valence edge less the insulator's, and that for electrons is the insulator's conduction edge less the channel's. By our own rule, the glass's valence edge passes over one filled level for every 20 anions, which in oxides usually puts it 0.2 to 0.7 eV under the highest, and with nitrogen can put it further. Its conduction edge passes over up to as many empty levels that are spread over fewer than ten atoms.", "run_times": ["r²SCAN and HSE06 on the channel in our DFT code, 2 runs (3 to 12 atoms): 22 to 28 s each on 16 vCPUs (AMD EPYC, Intel Xeon).", "melt, quench and vibrations of the glass with PET-MAD, 6 runs (97 atoms): 1,439 to 2,413 s each on 4 vCPUs (AMD EPYC).", "r²SCAN relaxation of the glass in our DFT code, 6 runs (97 atoms): 101 to 722 s each on 16 vCPUs (AMD EPYC, Intel Xeon).", "levels of the glass in our DFT code, once with HSE06 and twice with dielectric-dependent PBE0, 6 runs (97 atoms): 387 to 1,169 s each on 16 vCPUs (AMD EPYC, Intel Xeon).", "melt and quench of the film with PET-MAD, 16 runs (122 atoms): 1,320 to 3,031 s each on 4 vCPUs (AMD EPYC).", "relaxation of the sheet on the film with PET-MAD and D3, 16 runs (158 atoms): 363 to 605 s each on 4 vCPUs (AMD EPYC).", "r²SCAN+rVV10 relaxation of the stack in our DFT code, 15 runs (158 atoms): 81 to 156 s each on 16 vCPUs (AMD EPYC, Intel Xeon).", "r²SCAN+rVV10 relaxation of the stack in our DFT code, with no result as it stopped with an error, 2 runs: 309 to 461 s each on 16 vCPUs (AMD EPYC)."]}